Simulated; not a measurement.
{"conductor": "TiSi2 (C54)", "space_group": "Fddd (70)", "shape": "a free-standing (010) film with both faces ending in Si that, as cut, lies 0.72 Å above the next layer, of Ti", "atoms_in_the_bare_cut's_repeat": "Ti6Si12", "cover_on_the_upper_face": "F", "nominal_thickness_nm_at_r²SCAN's_lattice": 1.24, "series": ["The (010) films of TiSi2 (C54) with both faces ending in Si that, as cut, lies 0.72 Å above the next layer, of Ti, with F on the upper face", "Covers on the 1.24 nm (010) film of TiSi2 (C54) with both faces ending in Si that, as cut, lies 0.72 Å above the next layer, of Ti"], "about": "The ballistic conductance counts the channels that are open along the current, with the atoms at rest. It's the most that this perfect periodic structure could pass, with ideal contacts, and isn't a resistivity: a real line conducts far less once it's longer than a mean free path, and roughness can scatter its surface's states most.", "method": "Plane-wave PAW DFT in VASP, in r²SCAN, PBEsol and RPBE, at 450 eV, with the datasets F, Si and Ti_pv, about 13 Å of vacuum and no dipole correction. The structure is r²SCAN's, and in PBEsol and RPBE it's scaled evenly to that method's own bulk volume, without being relaxed again. The self-consistent run, which gives the work function, has a Gaussian smearing of 0.06 eV, and k-points that span 60 Å or more. In its fixed potential we took the bands and their slopes at 240 k-points in r²SCAN. Our own script then continued each level linearly across its cell of that mesh, found the chemical potential at 300 K, and averaged the number of open channels over the electrons' energies. The bulk's values are calculated likewise, along the same direction. The nominal thickness is that of a layer that holds the conductor's atoms at the bulk's mean volume for an atom. The adsorption energy is over the bare film and half of a molecule of F2, at 0 K and with no zero-point energy, so a negative one binds. 1 fΩ m² is 10⁻¹⁵ Ω m², and one quantum is 77.5 µS.", "structure_found_by": "It's a flat cut through the crystal. It keeps r²SCAN's bulk lattice along its plane, in the shortest repeat. PBEsol relaxed all its atoms, both as cut and from a shaken start with no symmetry. The shaken one ended 0.040 eV lower, and r²SCAN then relaxed that. Longer repeats and other packings weren't searched, so it needn't be the lowest form, and a real film might reconstruct or break up. One F atom in each repeat was then set on the upper face at 6 places in turn, and the whole film was shaken and relaxed in PBEsol. Those ended up to 0.04 eV apart, and r²SCAN relaxed the lowest, in any symmetry that it nearly had and that cost it no energy. It did the same for the next that was over 0.02 eV higher, and this is the lower of the two. Other coverages, other orders and starts beneath the face weren't tried. The cover has one atom in each repeat of the bare film, or 4.9 per nm². It's perfectly ordered, so it changes the bands but scatters nothing. Its atoms lie 4.8 Å apart, in rows that are 4.3 Å apart and run at 0° to [100] and 61° to [10-1]. r²SCAN's relaxation has 0.1 eV of smearing, and k-points that span 40 Å or more. With those it also tried a start with parallel moments and one with mixed signs. No moment of 0.1 μB stayed that lowers the cell by 3 meV, so the final runs start with no spin.", "tests": "Our sums gave free electrons' exact conductance within 1% in one, two and three dimensions, but they can miscount at a node or a small gap, usually upwards, unless the mesh there is very fine. Several metals' bulk conductances are within about 1% of those that a second code, our DFT code, gave by another method, and CoSi's and CuAl2's within 3%. A finer mesh moved most tested bulks' by at most about 1%. In seven films, of Cu, Ru, Mo, NiAl, MoP, CoSi and NbAs, a cutoff of 600 eV, 5 Å more vacuum, denser k-points or a finer mesh for the bands moved r²SCAN's conductance by at most 1.1%, its excess energy by 0.4% and its work function by 0.03 eV (0.7%). ", "lab_check": "The conductance hasn't been checked against measurements. The work functions missed our check, on 24 clean faces of ten elements, in films of 1.5 nm or more, against Derry, Kern and Worth's recommended values (as arXiv:1902.07811 quotes them). On average r²SCAN's were 0.28 eV (5.9%) off, PBEsol's 0.20 eV (4.2%) and RPBE's 0.41 eV (8.7%), mostly too low, where our mark was 5%. Their changes between faces were 38 to 43% off, against a mark of 35%, though about 89% had the right sign.", "results": {"r²SCAN": {"ballistic_conductance_along": {"[100]": {"in_quanta_of_2e2_over_h_per_nm_of_width": 6.91, "per_area_of_the_cross_section_per_fOhm_m2": 0.433, "the_bulk's_per_fOhm_m2": 0.669, "over_the_bulk's": 0.648, "over_the_bare_film's": 0.749, "quanta_with_the_chemical_potential_shifted_by_eV": {"-0.2": 8.12, "-0.1": 7.89, "+0.1": 6.17, "+0.2": 5.64}, "conductivity_over_the_bulk's_if_all_states_had_one_lifetime": 0.432}, "[10-1]": {"in_quanta_of_2e2_over_h_per_nm_of_width": 5.68, "per_area_of_the_cross_section_per_fOhm_m2": 0.356, "the_bulk's_per_fOhm_m2": 0.583, "over_the_bulk's": 0.611, "over_the_bare_film's": 0.772, "quanta_with_the_chemical_potential_shifted_by_eV": {"-0.2": 6.04, "-0.1": 5.9, "+0.1": 5.17, "+0.2": 4.74}, "conductivity_over_the_bulk's_if_all_states_had_one_lifetime": 0.38}}, "density_of_states_at_the_chemical_potential_per_eV_and_atom_of_the_conductor": 0.387, "the_bulk's_density_of_states": 0.356, "mean_of_the_two_faces'_work_functions_eV": 5.19, "adsorption_energy_eV_per_atom": -4.44}, "PBEsol": {"lengths_scaled_by": 0.9958, "ballistic_conductance_along": {"[100]": {"in_quanta_of_2e2_over_h_per_nm_of_width": 7.06, "per_area_of_the_cross_section_per_fOhm_m2": 0.445, "the_bulk's_per_fOhm_m2": 0.672, "over_the_bulk's": 0.662, "over_the_bare_film's": 0.753, "quanta_with_the_chemical_potential_shifted_by_eV": {"-0.2": 8.15, "-0.1": 7.91, "+0.1": 6.2, "+0.2": 5.61}, "conductivity_over_the_bulk's_if_all_states_had_one_lifetime": 0.425}, "[10-1]": {"in_quanta_of_2e2_over_h_per_nm_of_width": 5.72, "per_area_of_the_cross_section_per_fOhm_m2": 0.36, "the_bulk's_per_fOhm_m2": 0.586, "over_the_bulk's": 0.615, "over_the_bare_film's": 0.781, "quanta_with_the_chemical_potential_shifted_by_eV": {"-0.2": 6.05, "-0.1": 5.84, "+0.1": 5.06, "+0.2": 4.69}, "conductivity_over_the_bulk's_if_all_states_had_one_lifetime": 0.368}}, "density_of_states_at_the_chemical_potential_per_eV_and_atom_of_the_conductor": 0.437, "the_bulk's_density_of_states": 0.38, "mean_of_the_two_faces'_work_functions_eV": 5.11, "adsorption_energy_eV_per_atom": -4.22}, "RPBE": {"lengths_scaled_by": 1.0101, "ballistic_conductance_along": {"[100]": {"in_quanta_of_2e2_over_h_per_nm_of_width": 6.99, "per_area_of_the_cross_section_per_fOhm_m2": 0.434, "the_bulk's_per_fOhm_m2": 0.661, "over_the_bulk's": 0.657, "over_the_bare_film's": 0.758, "quanta_with_the_chemical_potential_shifted_by_eV": {"-0.2": 8.28, "-0.1": 7.87, "+0.1": 6.13, "+0.2": 5.48}, "conductivity_over_the_bulk's_if_all_states_had_one_lifetime": 0.428}, "[10-1]": {"in_quanta_of_2e2_over_h_per_nm_of_width": 5.69, "per_area_of_the_cross_section_per_fOhm_m2": 0.353, "the_bulk's_per_fOhm_m2": 0.576, "over_the_bulk's": 0.614, "over_the_bare_film's": 0.774, "quanta_with_the_chemical_potential_shifted_by_eV": {"-0.2": 6.19, "-0.1": 5.85, "+0.1": 5.03, "+0.2": 4.62}, "conductivity_over_the_bulk's_if_all_states_had_one_lifetime": 0.377}}, "density_of_states_at_the_chemical_potential_per_eV_and_atom_of_the_conductor": 0.446, "the_bulk's_density_of_states": 0.397, "mean_of_the_two_faces'_work_functions_eV": 5.01, "adsorption_energy_eV_per_atom": -4.06}}, "agreement_on_the_conductance_per_area": {"[100]": {"range_across_methods_as_percent_of_their_mean": 3, "it_is": "below the bulk's in every method"}, "[10-1]": {"range_across_methods_as_percent_of_their_mean": 2, "it_is": "below the bulk's in every method"}}, "inside_the_film": {"about": "In r²SCAN. The shares of the conductance along [100] weigh each state by its projections on the atoms' spheres, which favour d orbitals.", "layers": 18, "spacings_of_the_top_layers_in_the_bulk_and_here_A": [[0.72, 0.396], [0.72, 0.989], [0.617, 0.466]], "the_cover": {"atoms_per_nm2": 4.9, "height_over_the_conductor's_highest_atom_A": 1.37, "bonds_within_1.25_times_its_shortest_A": {"Ti": [1.8]}, "percent_of_the_conductance": 0.6}, "percent_of_the_conductance_by_layer_from_the_top": [["Si", 2.1], ["Ti", 11.0], ["Si", 1.4], ["Si", 1.1], ["Ti", 10.7], ["Si", 1.5], ["Si", 1.1], ["Ti", 11.0], ["Si", 1.4], ["Si", 1.3], ["Ti", 13.3], ["Si", 1.7], ["Si", 1.5], ["Ti", 14.0], ["Si", 1.6], ["Si", 1.8], ["Ti", 19.9], ["Si", 3.0]]}, "structure_in_r²SCAN": {"repeat_A": [[4.7813, 0.0, 0.0], [2.3906, 4.2622, 0.0]], "currents'_directions": {"[100]": [1.0, 0.0, 0.0], "[10-1]": [0.489, 0.872, 0.0]}, "atoms_A": [["Si", 0.279, 4.004, 7.663], ["Ti", -1.284, 2.119, 8.258], ["Si", 2.415, 4.327, 8.915], ["Si", 1.103, 2.224, 9.397], ["Ti", -0.067, 4.354, 10.292], ["Si", -1.238, 2.205, 10.996], ["Si", 2.338, 4.341, 11.572], ["Ti", 1.14, 2.216, 12.265], ["Si", -0.053, 4.348, 13.04], ["Si", -1.251, 2.216, 13.648], ["Ti", 2.336, 4.347, 14.42], ["Si", 1.137, 2.208, 15.097], ["Si", -0.047, 4.338, 15.67], ["Ti", -1.246, 2.219, 16.446], ["Si", 2.317, 4.313, 17.167], ["Si", 1.259, 2.269, 17.633], ["Ti", -0.122, 4.3, 18.622], ["Si", -0.398, 1.512, 19.018], ["F", 1.953, -0.163, 20.388]]}, "run_times": ["r²SCAN relaxation of a bulk crystal, in VASP, 2 runs (6 atoms): 101 to 345 s each on 16 vCPUs (AMD EPYC).", "r²SCAN bands of a bulk crystal, in VASP (6 atoms): 865 s on 32 vCPUs (AMD EPYC).", "PBEsol relaxation of a bulk crystal, in VASP, 2 runs (6 atoms): 52 to 232 s each on 16 vCPUs (AMD EPYC).", "PBEsol bands of a bulk crystal, in VASP (6 atoms): 338 s on 32 vCPUs (Intel Xeon).", "RPBE relaxation of a bulk crystal, in VASP, 2 runs (6 atoms): 48 to 154 s each on 16 vCPUs (AMD EPYC).", "RPBE bands of a bulk crystal, in VASP (6 atoms): 447 s on 32 vCPUs (AMD EPYC).", "PBEsol relaxation of a film, in VASP, 10 runs (18 to 19 atoms): 339 to 4,499 s each on 16 vCPUs (AMD EPYC, Intel Xeon).", "r²SCAN relaxation of a film, in VASP, 3 runs (18 to 19 atoms): 3,383 to 6,917 s each on 16 vCPUs (AMD EPYC).", "r²SCAN single point of a film, in VASP, 7 runs (18 to 19 atoms): 1,397 to 5,481 s each on 16 vCPUs (AMD EPYC, Intel Xeon).", "r²SCAN bands of a film, in VASP, 2 runs (18 to 19 atoms): 5,112 to 5,197 s each on 16 vCPUs (AMD EPYC).", "r²SCAN single point of a bulk crystal, in VASP (6 atoms): 340 s on 16 vCPUs (Intel Xeon).", "PBEsol bands of a film, in VASP, 2 runs (18 to 19 atoms): 1,753 to 2,211 s each on 16 vCPUs (AMD EPYC, Intel Xeon).", "PBEsol single point of a bulk crystal, in VASP (6 atoms): 124 s on 16 vCPUs (AMD EPYC).", "RPBE bands of a film, in VASP, 2 runs (18 to 19 atoms): 2,589 to 2,671 s each on 16 vCPUs (Intel Xeon).", "RPBE single point of a bulk crystal, in VASP (6 atoms): 113 s on 16 vCPUs (AMD EPYC).", "r²SCAN relaxation of a molecule, in VASP, 2 runs (2 atoms): 22 to 31 s each on 16 vCPUs (AMD EPYC).", "r²SCAN single point of a molecule, in VASP (2 atoms): 42 s on 16 vCPUs (AMD EPYC).", "PBEsol single point of a film, in VASP (18 atoms): 768 s on 16 vCPUs (Intel Xeon).", "PBEsol relaxation of a molecule, in VASP, 2 runs (2 atoms): 6 to 47 s each on 16 vCPUs (AMD EPYC).", "PBEsol single point of a molecule, in VASP (2 atoms): 12 s on 16 vCPUs (AMD EPYC).", "RPBE single point of a film, in VASP (18 atoms): 1,046 s on 16 vCPUs (Intel Xeon).", "RPBE relaxation of a molecule, in VASP, 2 runs (2 atoms): 8 to 17 s each on 16 vCPUs (AMD EPYC).", "RPBE single point of a molecule, in VASP (2 atoms): 12 s on 16 vCPUs (AMD EPYC)."]}